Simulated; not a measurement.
{"formula": "PbTi(PO4)2", "space_group": "C2/c", "property": "effective masses", "method": {"name": "r²SCAN without spin–orbit coupling or phonons, as the bare bands' conductivity masses, averaged over each edge's carriers at 300 K", "program": "The DFT code and BoltzTraP2 26.3.1"}, "notes": ["A carrier's mass is the harmonic mean over directions.", "The distance to the next band is the least at one k-point, among the states within 0.1 eV of the edge.", "Spin–orbit coupling on its heavy atoms can change the masses markedly.", "Values are capped at 50 mₑ. A heavier mass is only rough, and the interpolation's noise can make it far too light.", "Coordinates of k are in the reciprocal axes of the conventional cell.", "The remaining notes are on the crystal's structure and ground state.", "In a wide-gap oxide of Ti, V, Nb, Ta, Mo or W, the gap in r²SCAN is typically 0 to 15% below the measured edge of absorption, by our tests."], "caution": "Some of these results are doubtful; see the notes after them.", "values": {"electron_mass_mₑ": 4.2, "electron_masses_by_direction_mₑ": {"along b": 1.8, "at 5° from the normal to the bc plane": 7.4, "at 5° from c": "over 50"}, "electron_density_of_states_mass_mₑ": 7.9, "effective_density_of_conduction_states_at_300_K_per_cm3": 5.6e+20, "conduction_bottom_at": "Γ", "distance_to_the_next_conduction_band_eV": 0.0, "hole_mass_mₑ": 3.7, "hole_masses_by_direction_mₑ": {"at 10° from the normal to the ab plane": 2.3, "along b": 4.3, "at 10° from a": 7.1}, "hole_density_of_states_mass_mₑ": 4.9, "effective_density_of_valence_states_at_300_K_per_cm3": 2.7e+20, "valence_top_at": "zone-boundary point k = (1, 0, 0)", "distance_to_the_next_valence_band_eV": 0.05}, "structure": {"cell": {"a": 16.72, "b": 5.18, "c": 8.249, "beta": 116.22}, "sites": [["Pb", "4e", 0, 0.662, 0.25], ["Ti", "4c", 0.25, 0.25, 0], ["P", "8f", 0.1441, 0.2374, 0.2585], ["O", "8f", 0.0505, 0.2923, 0.1137], ["O", "8f", 0.1478, 0.0247, 0.8511], ["O", "8f", 0.169, 0.4551, 0.4025], ["O", "8f", 0.2142, 0.2313, 0.1865]], "relaxed_in": "r²SCAN", "starting_structure": "a calculated one from the Materials Project"}, "ground_state": {"method": "r²SCAN", "program": "dft", "energy_above_hull_meV_per_atom": 0, "magnetic_order": "none"}, "notes_on_the_results": {"notes": ["The conduction band comes within 0.02 eV of its bottom at the zone-boundary point k = (1, 0, 0) too.", "Electrons, whose edge lies at Γ: 1.75 mₑ along b, 7.37 at 5° from the normal to the bc plane and 81 at 5° from c, with a harmonic mean of 4.18. Their band comes within 0.02 eV of that edge at the zone-boundary point k = (1, 0, 0), where the gap counts as direct. Their density-of-states mass, with all bands and valleys, is 7.92 mₑ. At the edge's own wavevector, the next band lies 0.06 eV higher. Among the states within 0.1 eV of the edge, that vertical distance falls to zero."], "on_the_method": {"known_error": "We have no test on bands as narrow as its electrons' and holes', whose masses depend strongly on the functional, and whose real carriers often hop as small polarons."}}, "run_times": {"this_property": ["r²SCAN single point with band energies, 5 runs (24 atoms, 36 k-points): from 9 s (bands at 58 k-points) to 27 s (bands at 320 k-points) on 16 vCPUs (AMD EPYC), summing to 95 s.", "r²SCAN single point with band energies (24 atoms, 36 k-points, bands at 1 k-point): 10 s on 4 vCPUs (AMD EPYC).", "BoltzTraP2, band interpolation and Boltzmann transport (24 atoms, 11 bands, 402 irreducible k-points): 7 s on 4 vCPUs (AMD EPYC).", "Together these used 26 vCPU-minutes."]}}